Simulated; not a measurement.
{"formula": "MgV6O5F19", "space_group": "P1", "property": "Bader charges", "method": {"name": "r²SCAN+U+rVV10 (U = 1 eV on V), with Bader's analysis of the density", "program": "our DFT code", "known_error": "In our tests on over 100 crystals, our DFT code's and VASP's mean charges of an element differed by 0.01 e in the median, and by about 0.3 e at most, in perchlorates, where our DFT code's match a calculation with all the electrons."}, "notes": ["Sites are numbered by element in the order of the structure's list, and are given only where an element's atoms differ by 0.05 e or more.", "A Bader charge is not an oxidation state: in a salt it's usually smaller, and in an alloy it also counts how the atoms share the space.", "Our own script averages the atoms' charges, and gives any maximum of the density on a bond between two like atoms of a non-metal or metalloid to those atoms.", "The remaining notes are on the crystal's structure and ground state.", "In our tests on five chlorides and bromides, the gap in r²SCAN with a U was up to 1.5 eV too narrow. We have tested no fluoride, whose gap may be several eV too narrow.", "r²SCAN+U+rVV10 can choose the wrong magnetic order, or give one to a crystal that really has none.", "A U can give moments to a compound with one d electron that really has none, as it does the metal SrVO₃, and VO₂, whose ions really pair."], "caution": "The crystal's structure or ground state is in some doubt; see the notes after the results.", "structure": {"cell": {"a": 5.165, "b": 5.258, "c": 14.379, "alpha": 79.8, "beta": 89.64, "gamma": 88.92}, "sites": [["Mg", "1a", 0.001, 0.013, -0.004], ["V", "1a", 0.2536, 0.3902, 0.8291], ["V", "1a", 0.261, 0.9293, 0.5166], ["V", "1a", 0.2776, 0.6209, 0.2001], ["V", "1a", 0.6918, 0.8704, 0.8254], ["V", "1a", 0.728, 0.4254, 0.5172], ["V", "1a", 0.7475, 0.1524, 0.2039], ["O", "1a", 0.4389, 0.6929, 0.4946], ["O", "1a", 0.4557, 0.0879, 0.8103], ["O", "1a", 0.4614, 0.3719, 0.177], ["O", "1a", 0.5455, 0.5877, 0.8211], ["O", "1a", 0.5565, 0.1901, 0.497], ["F", "1a", 0.0373, 0.2756, 0.547], ["F", "1a", 0.0564, 0.9441, 0.2109], ["F", "1a", 0.0551, 0.6656, 0.8632], ["F", "1a", 0.1439, 0.445, 0.7159], ["F", "1a", 0.1723, 0.087, 0.4047], ["F", "1a", 0.1714, 0.7336, 0.0697], ["F", "1a", 0.2899, 0.2558, 0.9574], ["F", "1a", 0.3168, 0.6057, 0.3223], ["F", "1a", 0.3361, 0.932, 0.6345], ["F", "1a", 0.5601, 0.8683, 0.1742], ["F", "1a", 0.6563, 0.4422, 0.6347], ["F", "1a", 0.6875, 0.0635, 0.3218], ["F", "1a", 0.7019, 0.8286, 0.9569], ["F", "1a", 0.8299, 0.221, 0.0738], ["F", "1a", 0.8276, 0.5696, 0.4054], ["F", "1a", 0.848, 0.9345, 0.7177], ["F", "1a", 0.944, 0.1606, 0.8597], ["F", "1a", 0.9513, 0.4373, 0.2204], ["F", "1a", 0.9566, 0.7817, 0.543]], "relaxed_in": "r²SCAN+U+rVV10 (U = 1 eV on V)", "starting_structure": "a calculated one from the Materials Project"}, "values": {"mean_charges_e": {"Mg": 1.8, "V": 2.44, "O": -0.86, "F": -0.64}, "charges_of_unlike_sites_e": {"V1": 2.39, "V2": 2.5, "V3": 2.34, "V4": 2.45, "V5": 2.49, "V6": 2.43, "O1": -0.79, "O2": -0.87, "O3": -0.93, "O4": -0.91, "O5": -0.79, "F1": -0.63, "F2": -0.71, "F3": -0.71, "F4": -0.51, "F5": -0.54, "F6": -0.79, "F7": -0.71, "F8": -0.6, "F9": -0.55, "F10": -0.69, "F11": -0.55, "F12": -0.52, "F13": -0.71, "F14": -0.75, "F15": -0.53, "F16": -0.54, "F17": -0.78, "F18": -0.68, "F19": -0.62}, "mean_basin_volumes_Å3": {"Mg": 4.9, "V": 6.5, "O": 14.0, "F": 14.2}}, "ground_state": {"method": "r²SCAN+U+rVV10", "program": "our DFT code", "energy_above_hull_meV_per_atom": 49, "magnetic_order": "antiferromagnetic"}, "notes_on_the_results": {"notes": ["The remaining notes are on the crystal's structure and ground state.", "Another structure of this formula, one from the Materials Project in space group P1 too but with its atoms arranged differently, lies 10 meV per atom below the crystal."]}, "run_times": {"this_property": ["Our DFT code, r²SCAN+U+rVV10 single point with Bader charges (62 atoms, 60 k-points, spin-polarised): 15 min on 16 vCPUs (AMD EPYC)."]}}